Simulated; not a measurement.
{"formula": "KBa2P5O15", "space_group": "Pc", "property": "second-order optical susceptibility", "method": {"name": "r²SCAN perturbation theory to third order, for the electrons at low frequency with the ions held", "program": "The DFT code, with our own scripts for the figures over directions", "known_error": "In our tests on 17 crystals with gaps over 1.5 eV in r²SCAN, a main entry was typically 15% from the one measured with infrared light and at worst 3 times it, in NaNO₂, and small entries were far rougher."}, "notes": ["The response has local fields but no excitons, and keeps r²SCAN's own gap, which is about 6.0 eV on its k-mesh, though a mesh can miss the band edges.", "d is half of χ⁽²⁾, in Voigt's notation with x along a, y along b and z normal to both. Symmetry, and Kleinman's at low frequency, gives the entries that aren't listed, and all change sign in the inverted crystal.", "A powder's d is Kurtz and Perry's root mean square over orientations, which ignores phase matching. The largest d is a size, without its sign.", "Miller's ratio is the powder's d over the cube of the mean linear susceptibility.", "The remaining notes are on the crystal's structure and ground state.", "The gap in r²SCAN is typically 20 to 30% too narrow, by our tests."], "structure": {"cell": {"a": 8.651, "b": 7.33, "c": 13.798, "beta": 128.36}, "sites": [["K", "2a", 0, 0.1435, 0.0025], ["Ba", "2a", 0.1784, 0.336, 0.3782], ["Ba", "2a", 0.5906, 0.3711, 0.2899], ["P", "2a", 0.091, 0.3999, 0.6072], ["P", "2a", 0.3821, 0.1611, 0.9825], ["P", "2a", 0.4149, 0.8465, 0.2823], ["P", "2a", 0.7582, 0.3464, 0.6189], ["P", "2a", 0.8024, 0.0477, 0.1854], ["O", "2a", 0.1966, 0.4483, 0.1984], ["O", "2a", 0.2381, 0.2337, 0.6443], ["O", "2a", 0.2753, 0.0048, 0.4737], ["O", "2a", 0.3237, 0.2132, 0.8508], ["O", "2a", 0.3558, 0.3296, 0.0324], ["O", "2a", 0.4159, 0.0475, 0.2714], ["O", "2a", 0.5743, 0.3544, 0.4882], ["O", "2a", 0.5945, 0.2641, 0.8328], ["O", "2a", 0.6101, 0.1166, 0.0546], ["O", "2a", 0.7609, 0.166, 0.6845], ["O", "2a", 0.8145, 0.1231, 0.2905], ["O", "2a", 0.8112, 0.5, 0.7049], ["O", "2a", 0.9367, 0.3012, 0.6159], ["O", "2a", 0.9699, 0.0834, 0.1843], ["O", "2a", 0.9908, 0.4439, 0.4748]], "relaxed_in": "r²SCAN", "starting_structure": "a measured one from the Crystallography Open Database"}, "values": {"powder_d_pm_per_V": 0.39, "largest_d_with_pump_and_harmonic_polarised_alike_pm_per_V": 0.71, "light_polarised_for_that_d": "at θ = 4° from z and φ = 0° from x", "d_pm_per_V": {"d33": -0.7, "d11": 0.4, "d31": 0.29, "d12": -0.23, "d32": 0.22, "d13": -0.1}, "refractive_indices_for_light_polarised": {"at θ = 55° from z and φ = 180° from x": 1.573, "at θ = 35° from z and φ = 0° from x": 1.586, "along b": 1.588}, "miller_ratio_pm_per_V": 0.114}, "ground_state": {"method": "r²SCAN", "program": "dft", "energy_above_hull_meV_per_atom": 6, "magnetic_order": "none"}, "run_times": {"this_property": ["r²SCAN DFPT Raman tensors and χ⁽²⁾ with their ground state (46 atoms, 12 k-points, 18-point k-mesh for the density and further k-points of its own for the field's response): 3.4 min on 16 vCPUs (Intel Xeon)."]}}